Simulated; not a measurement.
{"formula": "GaTaO4", "space_group": "Cmmm", "property": "Seebeck coefficient against doping and temperature", "of": {"carriers": "electrons"}, "method": {"name": "Boltzmann equation at a constant relaxation time, on HSE06's bands with spin–orbit coupling, as our own script fitted them to its levels and r²SCAN's", "program": "The DFT code and BoltzTraP2 26.3.1", "known_error": "In our only tests with gaps over 1 eV in r²SCAN, on three oxides and TiCoSb, whose gaps reach 2.2 eV, it fell short of all 14 measured coefficients, typically by a third."}, "notes": ["BoltzTraP2 interpolated the bands from 207 k-points that symmetry leaves distinct, and misses further points near the edges by about 1 meV.", "Each mass is that of one parabolic band with as many electrons and the same conductivity or Seebeck coefficient.", "The values without an axis are for grains of all orientations side by side.", "While one sign of carrier conducts, the coefficient depends on how the relaxation time changes with energy, and not on its length. The second set of values has scattering in proportion to the density of states, which in doped crystals missed measurements by more, nearly always falling short, and sometimes had the wrong sign.", "Doping only moves the Fermi level in the static crystal's bands, which is crude at 10²¹ per cm³. Phonon drag and polarons are left out, and whether the crystal can be so doped or so heated isn't calculated.", "The remaining notes are on the crystal's structure and ground state.", "The gap in r²SCAN is typically 20 to 30% too narrow, by our tests."], "caution": "Some of these results are doubtful; see the notes after them.", "structure": {"cell": {"a": 6.472, "b": 6.667, "c": 3.025}, "sites": [["Ga", "2a", 0, 0, 0], ["Ta", "2c", 0.5, 0, 0.5], ["O", "4h", 0.1956, 0, 0.5], ["O", "4i", 0, 0.3061, 0]], "relaxed_in": "r²SCAN", "starting_structure": "a calculated one from the Alexandria database"}, "values": {"net_doping_per_cm3": [1e+18, 1e+19, 1e+20, 1e+21], "seebeck_coefficient_microvolt_per_K": {"300 K": [-456, -262, -101, -34], "600 K": [-554, -358, -176, -70], "900 K": [-620, -423, -235, -104]}, "seebeck_coefficient_with_scattering_by_density_of_states_microvolt_per_K": {"300 K": [-400, -209, -61, 0], "600 K": [-491, -295, -116, -7], "900 K": [-545, -348, -160, -25]}, "seebeck_coefficient_by_axis_microvolt_per_K": {"a": {"300 K": [-447, -253, -89, -13], "600 K": [-534, -337, -152, -27], "900 K": [-584, -387, -196, -42]}, "b": {"300 K": [-455, -261, -100, -26], "600 K": [-550, -354, -171, -48], "900 K": [-607, -410, -220, -67]}, "c": {"300 K": [-460, -266, -106, -40], "600 K": [-562, -366, -185, -83], "900 K": [-634, -437, -250, -121]}}, "conductivity_over_relaxation_time_1e18_per_ohm_m_s": {"300 K": [0.04, 0.4, 3.7, 27], "600 K": [0.037, 0.37, 3.5, 26], "900 K": [0.034, 0.33, 3.2, 25]}, "conductivity_over_relaxation_time_by_axis_1e18_per_ohm_m_s": {"a": {"300 K": [0.025, 0.24, 2.1, 8.7], "600 K": [0.021, 0.2, 1.8, 8.1], "900 K": [0.016, 0.16, 1.5, 7.2]}, "b": {"300 K": [0.028, 0.27, 2.5, 16], "600 K": [0.025, 0.25, 2.3, 15], "900 K": [0.022, 0.22, 2.1, 13]}, "c": {"300 K": [0.068, 0.68, 6.6, 57], "600 K": [0.065, 0.65, 6.4, 56], "900 K": [0.062, 0.62, 6.1, 55]}}, "fermi_level_above_the_conduction_band_bottom_eV": {"300 K": [-0.07, -0.01, 0.09, 0.36], "600 K": [-0.2, -0.08, 0.07, 0.35], "900 K": [-0.36, -0.18, 0.02, 0.32]}, "conductivity_mass_in_electron_masses": {"300 K": [0.7, 0.71, 0.76, 1.0], "600 K": [0.76, 0.77, 0.8, 1.1], "900 K": [0.84, 0.84, 0.88, 1.1]}, "seebeck_mass_in_electron_masses": {"300 K": [0.75, 0.75, 0.79, 1.1], "600 K": [0.8, 0.81, 0.84, 1.2], "900 K": [0.89, 0.89, 0.93, 1.3]}, "highest_power_factor_over_relaxation_time_1e10_W_per_m_K2_s": {"300 K": 3.9, "600 K": 13, "900 K": 27}, "doping_at_that_power_factor_per_cm3": {"300 K": 6e+19, "600 K": 1e+21, "900 K": 1e+21}, "seebeck_coefficient_at_that_power_factor_microvolt_per_K": {"300 K": -127, "600 K": -70, "900 K": -104}, "with_a_coefficient_of_at_least_100_microvolt_per_K": {"highest_power_factor_over_relaxation_time_1e10_W_per_m_K2_s": {"600 K": 12}, "doping_at_that_power_factor_per_cm3": {"600 K": 4e+20}, "seebeck_coefficient_at_that_power_factor_microvolt_per_K": {"600 K": -100}}, "gap_of_these_bands_eV": 3.64}, "ground_state": {"method": "r²SCAN", "program": "dft", "energy_above_hull_meV_per_atom": 30, "magnetic_order": "none"}, "notes_on_the_results": {"notes": ["The bands are r²SCAN's, corrected by a fit to HSE06's own levels at 72 k-points. Near the edges the fit misses a point that is left out of it by about 2 meV, on average.", "The bands have a gap of 3.64 eV, against a gap of 2.54 eV in r²SCAN with spin–orbit coupling.", "Within 0.3 eV of their bottom, the conduction bands have minima at Γ (one valley).", "The highest power factor is sought among the dopings of 10¹⁷ to 10²¹ per cm³ that give the coefficient the carriers' own sign, and leave the Fermi level within 0.5 eV of the gap. At 600 and 900 K it is still rising at one of those limits. At 600 K its coefficient is under 100 μV/K in size, so the carriers' own conduction of heat would leave a poor thermoelectric.", "The remaining notes are on the crystal's structure and ground state.", "The crystal lies 30 meV per atom above another structure of this formula, one built by analogy with a form of InTaO₄, in space group P2/c."]}, "run_times": {"this_property": ["r²SCAN+SOC single point with band energies, 2 runs (6 atoms, 128 k-points): 8 s (bands at 105 k-points) and 8 s (bands at 77 k-points) on 16 vCPUs (AMD EPYC).", "r²SCAN+SOC single point with band energies, 3 runs (6 atoms, 128 k-points): from 9 s (bands at 24 k-points) to 13 s (bands at 35 k-points) on 4 vCPUs (AMD EPYC), summing to 33 s.", "Gaussian-process model of a hybrid's correction to the bands, 3 runs: 1 to 2 s each on 4 vCPUs (AMD EPYC), summing to 4 s.", "HSE06+SOC single point with band energies, 2 runs (6 atoms, 90 k-points, light settings): 21 s (bands at 28 k-points) and 23 s (bands at 20 k-points) on 16 vCPUs (AMD EPYC).", "BoltzTraP2, band interpolation and Boltzmann transport (6 atoms, 5 bands, 207 irreducible k-points): 8 s on 4 vCPUs (AMD EPYC).", "BoltzTraP2, band interpolation and search for valleys (6 atoms, 5 bands, 207 irreducible k-points): 4 s on 4 vCPUs (AMD EPYC).", "Together these used 19 vCPU-minutes."]}}